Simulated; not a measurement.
{"formula": "In7GaP8", "space_group": "F-43m", "property": "point defect", "of": {"defect": "C on P's site", "site": ["P", "16e", 0.875, 0.875, 0.875]}, "method": {"name": "HSE06 supercell at one k-point, with the atoms held where r²SCAN+rVV10 left them after a search in PBEsol, and corrected for its size", "program": "VASP 6.6.1, with our DFT code for the band gap and the permittivities, and pydefect 0.10.1 for the correction", "known_error": "Only two deep acceptors' levels were checked, which were 0.06 and 0.13 eV deeper than measured."}, "notes": ["Charges from +1 to −1 were calculated, in a supercell of 64 atoms whose images lie 11.7 Å apart. There, at one mean-value k-point, away from Γ, VASP relaxed nine defect structures with PBEsol, and then, with r²SCAN+rVV10, the best at each charge that the defect held. A relaxation stops, often at its first step in the second functional, once it is predicted to gain under 4 meV more in the first or 8 meV in the second, and that gain is counted. One that runs out of steps may have up to 50 meV left. The size correction (after Kumagai and Oba) uses a static permittivity of 12.5. Of two sites it is on the one that is lowest at a charge of −1, by 0.18 eV in PBEsol. Its other charges were started only there, and on another site its levels may differ.", "Only the nearest neighbours are listed, so longer bonds may be left out.", "A shallow level's depth isn't the hybrid's own, since the model takes its mass and permittivity from the study in r²SCAN."], "caution": "Some of these results are doubtful; see the notes after them.", "structure": {"cell": {"a": 11.661}, "sites": [["In", "4a", 0, 0, 0], ["In", "24g", 0.0004, 0.25, 0.25], ["Ga", "4b", 0.5, 0.5, 0.5], ["P", "16e", 0.3804, 0.3804, 0.3804], ["P", "16e", 0.875, 0.875, 0.875]], "relaxed_in": "r²SCAN+rVV10", "starting_structure": "an ordered model of a disordered alloy, made by putting other elements into a structure from the Materials Project or the Crystallography Open Database and relaxing it with the learned potential PET-OMat"}, "values": {"host_band_gap_eV": 1.41, "stable_charges": [0, -1], "transition_levels": [{"charges": "0/-1", "above_valence_band_eV": 0.05, "below_conduction_band_eV": 1.36, "kind": "shallow acceptor"}]}, "ground_state": {"method": "r²SCAN+rVV10", "program": "our DFT code", "energy_above_hull_meV_per_atom": 14, "magnetic_order": "none"}, "notes_on_the_results": {"notes": ["VASP then ran HSE06 on two of the defect's structures and on the perfect cell, with the atoms held. Those are the states that were stable in r²SCAN or might become so, and the hybrid hasn't tested any other charge. The valence-band top is the perfect cell's highest level, moved by r²SCAN's step from its k-point to the true top, and the gap of 1.4 eV is HSE06's by our DFT code.", "As the Fermi level rises through the gap, the defect's charge goes from 0 to −1. (0/−1) is shallow: no deeper state of its hole was found, and a hydrogen-like model with a calculated band mass of 0.56 free-electron masses binds it by roughly 0.049 eV. No positive state was found to be stable in the gap.", "Counting from the valence-band top, the study from r²SCAN+rVV10's energies, in the same gap, has (0/−1) shallow, about 0.049 eV from the valence-band top by a hydrogen-like model.", "At a charge of −1, it has 4 In at 2.21 Å, where P had 4 In at 2.53 Å.", "In HSE06 some of the charge is in a band at a charge of 0, so that state is left out.", "These further numbers aren't settled. A state at a charge of 0 isn't counted, since some of the charge is in a band. If it is counted, then by HSE06's own states, at 0 and −1, (0/−1) lies 0.11 eV above the valence-band top. The energy of so spread a hole depends on the cell. At its one k-point, the perfect crystal's highest filled level lies 0.16 eV below the valence-band top, and the hole gains up to 0.08 eV by exchange with itself.", "The remaining notes are on the crystal's structure and ground state.", "At its size, the gap in r²SCAN+rVV10 is typically 20 to 40% too narrow, by our tests, and can be under half the real one."]}, "run_times": {"this_property": ["Our DFT code, r²SCAN single point, 2 runs (16 atoms): 5 s (3×3×3 k-mesh) and 8 s (5×5×5 k-mesh) on 4 vCPUs (AMD EPYC).", "Our DFT code, r²SCAN single point with band energies, 3 runs (16 atoms): from 6 s (3×3×3 k-mesh, bands at 2 k-points) to 12 s (3×3×3 k-mesh, bands at 22 k-points) on 4 vCPUs (AMD EPYC), summing to 28 s.", "Our DFT code, HSE06 single point (16 atoms, 4×4×4 k-mesh): 46 s on 16 vCPUs (AMD EPYC).", "Our DFT code, r²SCAN DFPT Γ-point phonons, permittivity and Born charges with their ground state (16 atoms, 4×4×4 k-mesh, 6×6×6 k-mesh for the density and further k-points of its own for the field's response): 83 s on 16 vCPUs (AMD EPYC).", "pydefect, finite-size charge corrections, 9 runs: 2 to 3 s each on 4 vCPUs (AMD EPYC), summing to 21 s.", "Its runs, timed or not, include those on the perfect crystal, and the semilocal search for the defect's structures."]}}